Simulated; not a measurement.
{"formula": "Mg4RhGa", "space_group": "I4/mcm", "property": "electric field gradients and quadrupole couplings", "method": {"name": "r²SCAN", "program": "dft", "known_error": "In our tests on 74 crystals, 83 quadrupole couplings of various elements lay typically 10% from the measured ones, and within 25% four times in five, though small ones can be far off."}, "notes": ["The gradients are for atoms at rest. Vzz is the tensor's principal value of largest size. A coupling is the size of eQVzz/h, for the isotope's tabulated quadrupole moment Q (Stone, IAEA, INDC(NDS)-0833, 2021)."], "caution": "Some of these results are doubtful; see the notes after them.", "values": {"sites": {"Mg": {"Vzz_1e21_V_per_m2": 2.11, "asymmetry": 0.73, "isotope": "25Mg", "quadrupole_coupling_size_MHz": 10.1, "highest_NQR_line_MHz": 2.8}, "Rh": {"Vzz_1e21_V_per_m2": -1.72, "asymmetry": 0.0}, "Ga": {"Vzz_1e21_V_per_m2": -6.53, "asymmetry": 0.0, "Vzz_axis": "along c (towards a neighbouring Rh)", "isotope": "69Ga", "quadrupole_coupling_size_MHz": 27.0, "highest_NQR_line_MHz": 13.5}}}, "structure": {"cell": {"a": 6.51, "c": 10.872}, "sites": [["Mg", "16l", 0.1726, 0.6726, 0.1377], ["Rh", "4a", 0, 0, 0.25], ["Ga", "4c", 0, 0, 0]], "relaxed_in": "r²SCAN", "starting_structure": "a calculated one from the Alexandria database"}, "ground_state": {"method": "r²SCAN", "program": "dft", "energy_above_hull_meV_per_atom": 66, "magnetic_order": "none"}, "notes_on_the_results": {"notes": ["By Löwdin's projections, Ga's p orbital along the axis of Vzz holds 1.15 electrons, and the two across it 1.21 each on average. These counts move charge from anions to cations, so they compare only between sites with like neighbours, and to about 0.03 electron. In our tests an imbalance of under 0.2 electron followed the gradient poorly.", "At Mg and Rh, a coarser mesh of k-points may change the gradient by up to a quarter, or by 0.04 × 10²¹ V/m² where it is small."]}, "run_times": {"this_property": ["r²SCAN single point with electric field gradients (12 atoms, 800 k-points): 14 s on 16 vCPUs (Intel Xeon).", "r²SCAN single point with electric field gradients (12 atoms, 432 k-points): 34 s on 4 vCPUs (Intel Xeon).", "r²SCAN single point (12 atoms, 432 k-points): 51 s on 4 vCPUs (Intel Xeon).", "Together these used 9.4 vCPU-minutes."]}}